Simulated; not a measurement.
{"material": "amorphous SiO₂/largely crystalline HfO₂ with an oxide layer of 50% Al and 50% Be, at 3.6×10¹⁴ cations/cm²", "family": "thinner and thicker dipole layers between amorphous silica and largely crystalline hafnia", "design": {"dopant": "Be", "codopant": "Al", "share": 50, "cations": 4}, "added_cations_1e14_per_cm2": {"Al": 1.81, "Be": 1.81}, "method": "Learned potentials made this structure. NEP89 quenched the two films, and PET-MAD relaxed them, and then, with every mass set to 25 u, melted the middle of the stack at 5000 K, held it at 3200 K for 4.5 ps, cooled it to 1400 K in 9 ps and then to 100 K, and relaxed it. r²SCAN at 500 eV (PAW, Γ point, dipole correction) then relaxed it for up to 12 steps, towards 0.12 eV/Å. Atoms tagged 0 stayed where the potentials put them, and those tagged 2 moved as one body. The undoped stacks' and crystalline oxides' values were calculated beforehand in the DFT code, with the same PAW files. A threshold shift is the vacuum step of a blank, which is the same stack with a layer of HfO₂, less this stack's. The blank's layer has as many cations as this one. What HSE06 adds to the blank is taken from a blank with eight. No cell was tested for whether bonds still join the silica to the hafnia.", "check_against_measurements": "At this dose the method failed its check. With La, Al and Y, mean shifts from the blank were 0.165 V off, where predicting no shift gives 0.166, though the three came out in the measured order. From the stack with no layer, which wasn't the check's zero, they were 0.05 V off. The measured values were interpolated or scaled from other doses, and the other elements and quantities are unchecked at this one. Measured with Al alone, in other stacks: +40 mV for each 10¹⁴/cm² (Suarez-Segovia et al., IEEE Electron Device Letters), and +0.12 V for 0.56 nm of its oxide (Zheng et al., IEEE Transactions on Electron Devices, 2022). No measured shift was compared for Be.", "limits": "There is no silicon channel, gate metal or fixed charge, and the layer was put at the interface by hand. The potentials have no explicit long-range electrostatics. PET-MAD's energies favour large dipoles more than r²SCAN's do, so it probably exaggerates differences between layers. The slab's free faces can set its gap. The melt's height is fixed by an assumed volume for each oxide, which the added thickness mostly repeats.", "note": "This is one small glass. Its step scatters from glass to glass by 0.6 to 1.2 V, depending on the layer, so only the mean of many is a prediction. A state's shares are as the DFT code divides it among the atoms, and another division would give other shares.", "zero_of_the_shifts": "The blank only adds HfO₂ to HfO₂, which should shift nothing, yet its vacuum step lies 0.21 ± 0.05 V from that of the stack with no layer, for an unknown cause. So the zero of these shifts is unsure by about that much, and those from the blank were mostly more negative than the measured ones.", "threshold_shift_of_all_cells_V": {"mean": 0.135, "standard_error": 0.071, "cells": 126, "mean_from_the_stack_with_no_layer": 0.341}, "r2SCAN": {"vacuum_step_hafnia_less_silica_eV": -1.514, "slab_gap_eV": 3.798, "highest_filled_state_shares": {"O": 0.95, "Si": 0.0, "Hf": 0.05, "Al": 0.0, "Be": 0.0}, "lowest_empty_state_shares": {"O": 0.45, "Si": 0.0, "Hf": 0.55, "Al": 0.0, "Be": 0.0}, "threshold_shift_V": 0.527, "largest_force_left_eV_per_angstrom": 0.075, "dopants": {"Al": {"effective_coordination_number": 3.91, "oxygen_bond_angstrom": 1.75, "share_of_its_oxygens_on_Si": 0.62, "share_of_its_oxygens_on_Hf": 0.62}, "Be": {"effective_coordination_number": 2.86, "oxygen_bond_angstrom": 1.543, "share_of_its_oxygens_on_Si": 0.6, "share_of_its_oxygens_on_Hf": 0.8}}, "Si_O_Si_bridges": 40, "oxygens_on_one_Si": 16, "O_O_bonds": 0}, "structure_from_the_learned_potentials": {"cell_angstrom": [10.5, 10.5, 27.0], "elements": "O O Si O O O O O O Si Si O Si Si Si O O O Si O O O Si O O O Si Si O O Si O O O Si O Si O O Si O O O O O Si O Si O Si Si O O Si Si Si O O O O O Si O O O O Si Si O O O O Hf Hf O Hf O O Hf O Hf O O Hf Hf O Hf O Hf O O O O O O Hf O O O O O Hf O Hf O O Hf Hf O O Hf O O O O O O O O O Hf O O O O Hf O O Hf Hf Hf O O Hf O Hf Hf O O O O O Hf O Al O Be Al O O O O Be", "tags": "100001000111110101000100000111101001000111011101100111001001000100101010111212121111222121222211111122111121212122212122121122121111222222221122111111111", "positions_angstrom": [[5.192, 4.494, 10.0], [2.27, 1.735, 8.24], [4.449, 5.534, 6.043], [8.019, 7.15, 5.05], [8.524, 3.012, 6.275], [0.402, 4.698, 10.363], [5.318, 6.712, 5.302], [0.569, 9.319, 8.49], [6.514, 10.289, 7.54], [2.059, 1.902, 9.827], [3.11, 7.194, 11.591], [5.521, 8.57, 9.288], [0.302, 1.127, 14.106], [5.228, 6.677, 13.806], [6.81, 8.898, 8.358], [6.808, 6.205, 13.709], [5.598, 1.404, 5.677], [8.306, 9.057, 9.003], [6.651, 0.181, 5.942], [6.735, 7.722, 7.248], [9.37, 0.597, 7.694], [2.553, 9.454, 13.448], [8.494, 4.187, 7.387], [1.124, 5.967, 8.166], [9.398, 8.479, 6.741], [2.342, 7.92, 7.019], [1.857, 1.486, 6.652], [10.037, 3.401, 9.964], [2.895, 3.234, 10.218], [3.805, 4.468, 12.352], [8.004, 5.141, 14.028], [7.057, 4.287, 8.088], [5.101, 2.475, 11.535], [2.818, 5.676, 5.949], [5.484, 4.293, 8.432], [1.796, 7.211, 12.62], [4.62, 2.615, 6.175], [8.17, 0.663, 5.506], [8.886, 5.684, 6.971], [4.249, 9.461, 9.811], [4.524, 6.968, 12.382], [5.138, 0.115, 10.559], [1.88, 10.378, 6.421], [3.379, 8.643, 10.915], [8.843, 3.073, 11.029], [1.101, 6.051, 9.802], [4.791, 5.529, 7.638], [3.664, 4.23, 13.955], [2.545, 0.717, 10.797], [1.972, 9.331, 7.654], [1.638, 6.504, 6.699], [10.042, 2.547, 14.479], [1.632, 1.452, 13.313], [4.211, 3.691, 11.005], [9.27, 1.555, 6.371], [6.573, 7.714, 5.628], [0.266, 7.269, 10.434], [0.367, 1.914, 6.094], [4.869, 4.063, 5.443], [7.017, 1.057, 12.379], [4.868, 2.918, 7.777], [9.285, 6.987, 6.089], [3.149, 9.836, 8.646], [6.308, 4.534, 16.361], [9.59, 3.572, 8.415], [6.321, 9.27, 5.156], [5.485, 0.97, 11.884], [9.541, 9.507, 7.997], [0.484, 2.103, 10.102], [3.066, 2.214, 5.855], [2.653, 6.178, 10.4], [0.346, 6.641, 5.697], [8.462, 2.332, 12.772], [8.144, 5.131, 17.457], [0.499, 10.438, 15.242], [3.074, 0.732, 20.413], [8.294, 9.835, 16.919], [8.324, 9.824, 19.934], [4.661, 1.006, 17.501], [6.573, 7.419, 21.947], [0.273, 4.559, 14.82], [4.464, 0.431, 13.07], [4.594, 3.061, 14.523], [8.212, 1.4, 17.394], [10.074, 5.98, 20.424], [3.07, 4.606, 21.898], [8.327, 3.315, 21.52], [2.483, 8.742, 15.965], [4.825, 8.567, 21.518], [4.449, 2.944, 17.449], [1.325, 7.096, 20.132], [4.822, 1.85, 20.127], [4.824, 7.098, 20.129], [3.072, 9.856, 21.881], [10.204, 8.535, 12.951], [9.024, 8.458, 18.186], [7.274, 3.644, 13.883], [3.203, 0.757, 15.974], [6.47, 5.787, 18.405], [9.833, 6.299, 18.275], [10.072, 7.418, 21.947], [3.074, 5.979, 20.424], [2.957, 0.445, 18.355], [1.192, 6.306, 17.333], [6.55, 0.958, 18.364], [7.926, 9.171, 14.115], [6.573, 5.982, 20.421], [3.941, 9.78, 14.947], [10.078, 2.165, 21.94], [5.459, 9.955, 16.325], [8.324, 8.57, 21.519], [5.269, 8.042, 14.69], [8.329, 4.574, 19.941], [1.328, 1.85, 20.122], [1.319, 9.822, 19.934], [9.579, 0.583, 13.102], [6.576, 9.862, 21.89], [0.855, 6.597, 15.302], [4.829, 9.823, 19.935], [10.079, 4.608, 21.898], [1.384, 10.272, 17.249], [3.074, 2.162, 21.947], [8.668, 3.282, 17.526], [9.366, 4.934, 13.189], [4.82, 4.572, 19.941], [4.823, 3.315, 21.522], [8.722, 5.311, 15.487], [6.574, 4.609, 21.892], [4.808, 4.8, 17.806], [7.026, 8.781, 15.716], [1.176, 8.342, 14.359], [2.095, 4.168, 14.269], [8.322, 7.099, 20.13], [10.076, 0.731, 20.414], [6.574, 2.168, 21.943], [1.324, 8.566, 21.518], [6.574, 0.733, 20.415], [3.076, 7.416, 21.95], [10.073, 9.86, 21.889], [8.325, 1.85, 20.127], [0.668, 4.541, 16.748], [3.088, 5.899, 18.044], [1.327, 3.314, 21.52], [1.324, 4.57, 19.939], [2.729, 0.417, 12.469], [7.852, 7.402, 16.963], [9.082, 9.562, 13.264], [6.164, 3.151, 15.265], [4.284, 5.628, 14.613], [0.419, 8.457, 17.503], [6.974, 1.736, 15.854], [10.201, 0.623, 18.091], [0.396, 7.649, 11.856]]}, "structure_after_r2SCAN": {"cell_angstrom": [10.5, 10.5, 27.0], "elements": "O O Si O O O O O O Si Si O Si Si Si O O O Si O O O Si O O O Si Si O O Si O O O Si O Si O O Si O O O O O Si O Si O Si Si O O Si Si Si O O O O O Si O O O O Si Si O O O O Hf Hf O Hf O O Hf O Hf O O Hf Hf O Hf O Hf O O O O O O Hf O O O O O Hf O Hf O O Hf Hf O O Hf O O O O O O O O O Hf O O O O Hf O O Hf Hf Hf O O Hf O Hf Hf O O O O O Hf O Al O Be Al O O O O Be", "tags": "100001000111110101000100000111101001000111011101100111001001000100101010111212121111222121222211111122111121212122212122121122121111222222221122111111111", "positions_angstrom": [[5.17, 4.524, 9.991], [2.27, 1.735, 8.24], [4.449, 5.534, 6.043], [8.019, 7.15, 5.05], [8.524, 3.012, 6.275], [0.361, 4.727, 10.374], [5.318, 6.712, 5.302], [0.569, 9.319, 8.49], [6.514, 10.289, 7.54], [2.018, 1.965, 9.803], [3.001, 7.262, 11.591], [5.528, 8.563, 9.297], [0.198, 1.295, 13.932], [5.124, 6.801, 13.827], [6.81, 8.898, 8.358], [6.73, 6.47, 13.7], [5.598, 1.404, 5.677], [8.305, 9.06, 9.001], [6.651, 0.181, 5.942], [6.735, 7.722, 7.248], [9.37, 0.597, 7.694], [2.383, 9.563, 13.356], [8.494, 4.187, 7.387], [1.124, 5.967, 8.166], [9.398, 8.479, 6.741], [2.342, 7.92, 7.019], [1.857, 1.486, 6.652], [9.999, 3.432, 9.979], [2.825, 3.32, 10.185], [3.769, 4.534, 12.332], [7.99, 5.438, 13.882], [7.057, 4.287, 8.088], [4.993, 2.504, 11.488], [2.818, 5.676, 5.949], [5.484, 4.293, 8.432], [1.671, 7.294, 12.589], [4.62, 2.615, 6.175], [8.17, 0.663, 5.506], [8.886, 5.684, 6.971], [4.243, 9.452, 9.791], [4.388, 7.028, 12.421], [5.108, 0.137, 10.501], [1.88, 10.378, 6.421], [3.344, 8.683, 10.901], [8.805, 3.145, 11.059], [1.048, 6.074, 9.794], [4.791, 5.529, 7.638], [3.631, 4.28, 13.93], [2.527, 0.767, 10.725], [1.972, 9.331, 7.654], [1.638, 6.504, 6.699], [9.956, 2.739, 14.253], [1.549, 1.59, 13.17], [4.146, 3.754, 10.977], [9.27, 1.555, 6.371], [6.573, 7.714, 5.628], [0.184, 7.29, 10.38], [0.367, 1.914, 6.094], [4.869, 4.063, 5.443], [6.899, 1.08, 12.322], [4.868, 2.918, 7.777], [9.285, 6.987, 6.089], [3.149, 9.836, 8.646], [6.213, 4.52, 16.288], [9.59, 3.572, 8.415], [6.321, 9.27, 5.156], [5.377, 1.001, 11.826], [9.541, 9.507, 7.997], [0.444, 2.135, 10.095], [3.066, 2.214, 5.855], [2.587, 6.221, 10.412], [0.346, 6.641, 5.697], [8.287, 2.374, 12.751], [7.93, 5.256, 17.323], [0.316, 10.623, 15.093], [2.811, 0.988, 20.181], [8.068, 10.039, 16.79], [8.061, 10.08, 19.702], [4.367, 1.306, 17.302], [6.31, 7.675, 21.716], [0.212, 4.741, 14.69], [4.344, 0.472, 12.997], [4.607, 3.104, 14.427], [8.065, 1.622, 17.166], [9.81, 6.236, 20.192], [2.807, 4.862, 21.666], [8.064, 3.571, 21.289], [2.286, 8.911, 15.885], [4.562, 8.823, 21.286], [4.066, 3.219, 17.287], [1.062, 7.352, 19.9], [4.559, 2.106, 19.895], [4.561, 7.354, 19.898], [2.809, 10.112, 21.649], [10.061, 8.632, 12.832], [8.765, 8.609, 17.978], [7.241, 3.962, 13.622], [2.949, 0.939, 15.795], [6.224, 6.04, 18.174], [9.584, 6.492, 18.078], [9.809, 7.674, 21.715], [2.811, 6.235, 20.192], [2.703, 0.685, 18.164], [0.979, 6.483, 17.213], [6.308, 1.352, 18.076], [7.786, 9.34, 13.932], [6.31, 6.238, 20.189], [3.75, 9.923, 14.87], [9.815, 2.421, 21.709], [5.324, 10.339, 16.077], [8.061, 8.826, 21.287], [5.064, 8.17, 14.708], [8.066, 4.83, 19.709], [1.065, 2.106, 19.89], [1.056, 10.078, 19.702], [9.497, 0.692, 12.949], [6.313, 10.118, 21.658], [0.737, 6.745, 15.193], [4.566, 10.079, 19.703], [9.816, 4.864, 21.666], [1.147, 10.468, 17.088], [2.811, 2.418, 21.716], [8.6, 3.462, 17.415], [9.396, 5.452, 13.109], [4.556, 4.828, 19.71], [4.56, 3.571, 21.29], [8.616, 5.388, 15.389], [6.311, 4.865, 21.66], [4.573, 5.043, 17.568], [6.852, 9.05, 15.526], [0.99, 8.499, 14.267], [2.07, 4.251, 14.27], [8.059, 7.355, 19.898], [9.813, 0.987, 20.182], [6.311, 2.424, 21.712], [1.061, 8.822, 21.287], [6.311, 0.989, 20.184], [2.813, 7.672, 21.718], [9.81, 10.116, 21.657], [8.062, 2.106, 19.896], [0.549, 4.708, 16.62], [2.882, 6.165, 17.882], [1.064, 3.57, 21.288], [1.061, 4.826, 19.707], [2.622, 0.498, 12.386], [7.636, 7.598, 16.712], [8.965, 9.686, 13.089], [6.231, 3.318, 15.014], [4.271, 5.667, 14.645], [0.142, 8.658, 17.29], [7.255, 1.946, 15.362], [9.991, 0.88, 17.88], [0.254, 7.655, 11.816]]}, "run_times": ["melt and quench of 2 cells with the learned potential PET-MAD, 64 runs (153 atoms): 2,022 to 5,559 s each on 4 vCPUs (AMD EPYC, Intel Xeon).", "r²SCAN relaxation, 128 runs (153 atoms): 87 to 717 s each on 16 vCPUs (AMD EPYC, Intel Xeon).", "HSE06 single point, 4 runs (153 atoms): 352 to 826 s each on 16 vCPUs (AMD EPYC, Intel Xeon)."]}